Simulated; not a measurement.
{"formula": "Al10Si2O19", "space_group": "Pm", "property": "Bader charges", "method": {"name": "r²SCAN, with Bader's analysis of the density", "program": "our DFT code", "known_error": "In our tests on over 100 crystals, our DFT code's and VASP's mean charges of an element differed by 0.01 e in the median, and by about 0.3 e at most, in perchlorates, where our DFT code's match a calculation with all the electrons."}, "notes": ["Sites are numbered by element in the order of the structure's list, and are given only where an element's atoms differ by 0.05 e or more.", "A Bader charge is not an oxidation state: in a salt it's usually smaller, and in an alloy it also counts how the atoms share the space.", "Our own script averages the atoms' charges, and gives any maximum of the density on a bond between two like atoms of a non-metal or metalloid to those atoms.", "The remaining notes are on the crystal's structure and ground state.", "The gap in r²SCAN is typically 20 to 30% too narrow, by our tests."], "caution": "The crystal's structure or ground state is in some doubt; see the notes after the results.", "values": {"mean_charges_e": {"Al": 2.58, "Si": 3.33, "O": -1.71}, "charges_of_unlike_sites_e": {"O1": -1.71, "O2": -1.7, "O3": -1.69, "O4": -1.7, "O5": -1.71, "O6": -1.7, "O7": -1.7, "O8": -1.72, "O9": -1.73, "O10": -1.71, "O11": -1.71, "O12": -1.71, "O13": -1.72, "O14": -1.72, "O15": -1.71, "O16": -1.72, "O17": -1.68, "O18": -1.72, "O19": -1.71}, "mean_basin_volumes_Å3": {"Al": 3.4, "Si": 2.9, "O": 15.5}}, "structure": {"cell": {"a": 7.446, "b": 2.896, "c": 16.071, "beta": 90.77}, "sites": [["Al", "1a", 0, 0, 0], ["Al", "1a", 0.0021, 0, 0.4744], ["Al", "1a", 0.0975, 0, 0.2963], ["Al", "1a", 0.1961, 0, 0.7312], ["Al", "1a", 0.5888, 0, 0.0204], ["Al", "1a", 0.6997, 0, 0.3159], ["Al", "1b", 0.3169, 0.5, 0.8974], ["Al", "1b", 0.3697, 0.5, 0.4115], ["Al", "1b", 0.8456, 0.5, 0.1585], ["Al", "1b", 0.8623, 0.5, 0.6374], ["Si", "1a", 0.4932, 0, 0.5828], ["Si", "1a", 0.693, 0, 0.8464], ["O", "1a", 0.1811, 0, 0.9324], ["O", "1a", 0.2323, 0, 0.4566], ["O", "1a", 0.347, 0, 0.6514], ["O", "1a", 0.4783, 0, 0.858], ["O", "1a", 0.5186, 0, 0.3842], ["O", "1a", 0.6947, 0, 0.6243], ["O", "1a", 0.7127, 0, 0.1102], ["O", "1a", 0.78, 0, 0.9413], ["O", "1a", 0.9135, 0, 0.3719], ["O", "1a", 0.986, 0, 0.6801], ["O", "1a", 0.9796, 0, 0.2033], ["O", "1b", 0.213, 0.5, 0.7909], ["O", "1b", 0.2241, 0.5, 0.3146], ["O", "1b", 0.469, 0.5, 0.9965], ["O", "1b", 0.4888, 0.5, 0.5296], ["O", "1b", 0.6991, 0.5, 0.2562], ["O", "1b", 0.7496, 0.5, 0.8023], ["O", "1b", 0.9376, 0.5, 0.5295], ["O", "1b", 0.9916, 0.5, 0.0575]], "relaxed_in": "r²SCAN", "starting_structure": "a calculated one from the Materials Project"}, "ground_state": {"method": "r²SCAN", "program": "our DFT code", "energy_above_hull_meV_per_atom": 75, "magnetic_order": "none"}, "notes_on_the_results": {"notes": ["The basins leave out 3% of the cell, where the density is under 0.001 electrons per bohr³.", "The remaining notes are on the crystal's structure and ground state.", "Learned potentials relaxed some other structures of this formula and put them higher, and DFT didn't calculate them, so one may still be lower."]}, "run_times": {"this_property": ["Our DFT code, r²SCAN single point with Bader charges (31 atoms, 120 k-points): 17 s on 16 vCPUs (AMD EPYC)."]}}